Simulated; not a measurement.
{"formula": "Ba5SrAu3", "space_group": "P2/m", "property": "electric field gradients and quadrupole couplings", "method": {"name": "r²SCAN", "program": "dft", "known_error": "These runs use's own PAW data, which differ from the ground state's."}, "notes": ["The gradients are for atoms at rest. Vzz is the tensor's principal value of largest size. A coupling is the size of eQVzz/h, for the isotope's tabulated quadrupole moment Q (Stone, IAEA, INDC(NDS)-0833, 2021). A site's number counts its element's sites in the structure's order.", "Spin–orbit coupling is left out, which can move the gradients at and beside Au. In our tests it moved some heavy elements' by next to nothing, and Bi's in Bi₂Se₃ by over half."], "caution": "Some of these results are doubtful; see the notes after them.", "values": {"sites": {"Ba1": {"Vzz_1e21_V_per_m2": 6.24, "asymmetry": 0.86, "isotope": "137Ba", "quadrupole_coupling_size_MHz": 35.6, "highest_NQR_line_MHz": 19.9}, "Ba2": {"Vzz_1e21_V_per_m2": 5.72, "asymmetry": 0.88, "isotope": "137Ba", "quadrupole_coupling_size_MHz": 32.6, "highest_NQR_line_MHz": 18.3}, "Ba3": {"Vzz_1e21_V_per_m2": 6.1, "asymmetry": 0.82, "isotope": "137Ba", "quadrupole_coupling_size_MHz": 34.8, "highest_NQR_line_MHz": 19.2}, "Ba4": {"Vzz_1e21_V_per_m2": 7.64, "asymmetry": 0.89, "isotope": "137Ba", "quadrupole_coupling_size_MHz": 43.6, "highest_NQR_line_MHz": 24.5}, "Ba5": {"Vzz_1e21_V_per_m2": 6.14, "asymmetry": 0.97, "isotope": "137Ba", "quadrupole_coupling_size_MHz": 35.1, "highest_NQR_line_MHz": 20.1}, "Sr": {"Vzz_1e21_V_per_m2": 5.19, "asymmetry": 0.71, "isotope": "87Sr", "quadrupole_coupling_size_MHz": 38.3, "highest_NQR_line_MHz": 6.11}, "Au1": {"Vzz_1e21_V_per_m2": -7.66, "asymmetry": 0.07, "Vzz_axis": "towards a neighbouring Ba", "isotope": "197Au", "quadrupole_coupling_size_MHz": 101, "highest_NQR_line_MHz": 50.7}, "Au2": {"Vzz_1e21_V_per_m2": -3.77, "asymmetry": 0.44, "Vzz_axis": "towards a neighbouring Ba", "isotope": "197Au", "quadrupole_coupling_size_MHz": 49.9, "highest_NQR_line_MHz": 25.7}, "Au3": {"Vzz_1e21_V_per_m2": 3.27, "asymmetry": 0.05, "Vzz_axis": "towards a neighbouring Ba", "isotope": "197Au", "quadrupole_coupling_size_MHz": 43.2, "highest_NQR_line_MHz": 21.6}, "Au4": {"Vzz_1e21_V_per_m2": -9.67, "asymmetry": 0.34, "Vzz_axis": "along its bonds to Ba and Sr", "isotope": "197Au", "quadrupole_coupling_size_MHz": 128, "highest_NQR_line_MHz": 65.2}}}, "structure": {"cell": {"a": 7.66, "b": 4.793, "c": 23.536, "beta": 90.67}, "sites": [["Ba", "2m", 0.2711, 0, 0.8901], ["Ba", "2m", 0.2847, 0, 0.231], ["Ba", "2m", 0.2893, 0, 0.5652], ["Ba", "2n", 0.206, 0.5, 0.3963], ["Ba", "2n", 0.2271, 0.5, 0.0601], ["Sr", "2n", 0.2191, 0.5, 0.7277], ["Au", "1a", 0, 0, 0], ["Au", "1h", 0.5, 0.5, 0.5], ["Au", "2m", 0.013, 0, 0.67], ["Au", "2n", 0.4936, 0.5, 0.8302]], "relaxed_in": "r²SCAN", "starting_structure": "a calculated one from the Alexandria database"}, "ground_state": {"method": "r²SCAN", "program": "dft", "energy_above_hull_meV_per_atom": 0, "magnetic_order": "none", "kind_of_order_is_decided_in_this_method": false}, "notes_on_the_results": {"notes": ["At Au3, a coarser mesh of k-points changes the gradient by 8%.", "By Löwdin's projections in the DFT code, Au1's d orbitals hold 9.70 electrons, and dxy + dx²−y² − (dxz + dyz)/2 − dz² is 0.00, with z along the axis of Vzz; Au2's d orbitals hold 9.69 electrons, and dxy + dx²−y² − (dxz + dyz)/2 − dz² is 0.00, with z along the axis of Vzz; Au4's d orbitals hold 9.70 electrons, and dxy + dx²−y² − (dxz + dyz)/2 − dz² is 0.00, with z along the axis of Vzz. These counts move charge from anions to cations, so they compare only between sites with like neighbours, and to about 0.03 electron. A positive imbalance makes Vzz more positive, but uneven p orbitals, which aren't counted, often outweigh it.", "The gradient at Au1, Au2, Au3 and Au4 is less sure than the known error says. Those of linear gold(I) were 11 to 38% too small, and those of square-planar gold(III) up to 1.9 mm/s off, most of all where the measured one is near zero.", "At Ba1, Ba2, Ba3, Ba4, Ba5 and Sr, a coarser mesh of k-points may change the gradient by up to a quarter, or by 0.04 × 10²¹ V/m² where it is small.", "Where the asymmetry is near 1, Vzz's sign and axis say little."]}, "run_times": {"this_property": ["r²SCAN single point with electric field gradients (18 atoms, 224 k-points): 2.0 min on 16 vCPUs (Intel Xeon).", "r²SCAN single point with electric field gradients on a coarser k-mesh as a check (18 atoms, 126 k-points): 3.0 min on 4 vCPUs (Intel Xeon).", "r²SCAN single point (18 atoms, 126 k-points): 66 s on 16 vCPUs (AMD EPYC).", "Together these used 62 vCPU-minutes."]}}